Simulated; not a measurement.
{"formula": "C12H11N5O2S", "space_group": "Pc", "property": "Bader charges", "method": {"name": "r²SCAN+rVV10, with Bader's analysis of the density", "program": "our DFT code", "known_error": "In our tests on over 100 crystals, our DFT code's and VASP's mean charges of an element differed by 0.01 e in the median, and by about 0.3 e at most, in perchlorates, where our DFT code's match a calculation with all the electrons."}, "notes": ["Sites are numbered by element in the order of the structure's list, and are given only where an element's atoms differ by 0.05 e or more.", "A Bader charge is not an oxidation state: in a salt it's usually smaller, and in an alloy it also counts how the atoms share the space.", "Our own script averages the atoms' charges, and gives any maximum of the density on a bond between two like atoms of a non-metal or metalloid to those atoms."], "caution": "The crystal's structure or ground state is in some doubt; see the notes after the results.", "structure": {"cell": {"a": 7.097, "b": 8.888, "c": 10.066, "beta": 105.77}, "sites": [["C", "2a", 0, 0.0115, 0], ["C", "2a", 0.0085, 0.1364, 0.9169], ["C", "2a", 0.262, 0.3111, 0.8763], ["C", "2a", 0.6292, 0.3928, 0.1743], ["C", "2a", 0.6754, 0.0903, 0.7844], ["C", "2a", 0.6692, 0.0313, 0.3706], ["C", "2a", 0.7653, 0.3036, 0.1326], ["C", "2a", 0.8443, 0.1754, 0.8089], ["C", "2a", 0.83, 0.0708, 0.4785], ["C", "2a", 0.8468, 0.4386, 0.3848], ["C", "2a", 0.9493, 0.2871, 0.223], ["C", "2a", 0.9936, 0.3576, 0.351], ["H", "2a", 0.0589, 0.2175, 0.1969], ["H", "2a", 0.1372, 0.3454, 0.4226], ["H", "2a", 0.1268, 0.0213, 0.5819], ["H", "2a", 0.2551, 0.2173, 0.0562], ["H", "2a", 0.3687, 0.5045, 0.1215], ["H", "2a", 0.4888, 0.4604, 0.8952], ["H", "2a", 0.5471, 0.121, 0.7028], ["H", "2a", 0.7254, 0.2497, 0.0324], ["H", "2a", 0.8239, 0.1673, 0.5421], ["H", "2a", 0.8482, 0.2745, 0.7478], ["H", "2a", 0.8725, 0.4915, 0.4856], ["O", "2a", 0.3662, 0.1028, 0.2372], ["O", "2a", 0.4737, 0.2053, 0.4393], ["N", "2a", 0.1778, 0.2233, 0.9549], ["N", "2a", 0.4073, 0.4007, 0.9487], ["N", "2a", 0.4415, 0.4167, 0.0905], ["N", "2a", 0.4927, 0.1192, 0.3483], ["N", "2a", 0.6675, 0.4568, 0.2994], ["S", "2a", 0.2018, 0.3077, 0.7031]], "relaxed_in": "r²SCAN+rVV10", "starting_structure": "a measured one from the Crystallography Open Database"}, "values": {"mean_charges_e": {"C": 0.24, "H": 0.2, "O": -0.52, "N": -0.81, "S": -0.01}, "charges_of_unlike_sites_e": {"C1": 0.0, "C2": 0.41, "C3": 0.77, "C4": 0.98, "C5": 0.0, "C6": 0.24, "C7": -0.03, "C8": 0.01, "C9": 0.01, "C10": 0.52, "C11": -0.03, "C12": -0.02, "H1": 0.09, "H2": 0.08, "H3": 0.12, "H4": 0.48, "H5": 0.46, "H6": 0.52, "H7": 0.13, "H8": 0.08, "H9": 0.11, "H10": 0.1, "H11": 0.07, "O1": -0.55, "O2": -0.49, "N1": -1.33, "N2": -0.89, "N3": -0.84, "N4": 0.32, "N5": -1.32}, "mean_basin_volumes_Å3": {"C": 10.0, "H": 4.9, "O": 16.9, "N": 12.3, "S": 30.2}}, "ground_state": {"method": "r²SCAN+rVV10", "program": "our DFT code", "energy_above_hull_meV_per_atom": 323, "magnetic_order": "none"}, "notes_on_the_results": {"notes": ["The remaining notes are on the crystal's structure and ground state.", "In our tests on crystals of molecules, so narrow a gap in r²SCAN+rVV10 was typically 25 to 40% narrower than HSE06's, which may itself be too narrow."]}, "run_times": {"this_property": ["Our DFT code, r²SCAN+rVV10 single point with Bader charges (62 atoms, 72 k-points): 70 s on 16 vCPUs (Intel Xeon)."]}}